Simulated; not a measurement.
{"formula": "Ba2Pd6SnSb", "space_group": "C2/m", "property": "Bader charges", "method": {"name": "r²SCAN, with Bader's analysis of the density", "program": "our DFT code", "known_error": "In our tests on over 100 crystals, our DFT code's and VASP's mean charges of an element differed by 0.01 e in the median, and by about 0.3 e at most, in perchlorates, where our DFT code's match a calculation with all the electrons."}, "notes": ["Sites are numbered by element in the order of the structure's list, and are given only where an element's atoms differ by 0.05 e or more.", "A Bader charge is not an oxidation state: in a salt it's usually smaller, and in an alloy it also counts how the atoms share the space.", "Our own script averages the atoms' charges, and gives any maximum of the density on a bond between two like atoms of a non-metal or metalloid to those atoms.", "Electrons between the atoms, as in an electride, count as an atom's unless the density has a maximum there.", "The values leave out spin–orbit coupling."], "structure": {"cell": {"a": 12.924, "b": 5.769, "c": 8.765, "beta": 132.64}, "sites": [["Ba", "4i", 0.2496, 0, 0.7912], ["Pd", "4i", 0.2488, 0, 0.388], ["Pd", "8j", 0.0261, 0.2473, 0.2772], ["Sn", "2a", 0, 0, 0], ["Sb", "2d", 0, 0.5, 0.5]], "relaxed_in": "r²SCAN", "starting_structure": "a calculated one from the Alexandria database"}, "values": {"mean_charges_e": {"Ba": 1.36, "Pd": -0.51, "Sn": 0.35, "Sb": 0.01}, "charges_of_unlike_sites_e": {"Pd1": -0.44, "Pd2": -0.55}, "mean_basin_volumes_Å3": {"Ba": 27.5, "Pd": 22.8, "Sn": 22.9, "Sb": 25.7}}, "ground_state": {"method": "r²SCAN", "program": "our DFT code", "energy_above_hull_meV_per_atom": 39, "magnetic_order": "none"}, "run_times": {"this_property": ["Our DFT code, r²SCAN single point with Bader charges (10 atoms, 360 k-points): 19 s on 16 vCPUs (AMD EPYC)."]}}